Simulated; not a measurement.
{"formula": "HfNiSb", "space_group": "P-6m2", "property": "Bader charges", "method": {"name": "r²SCAN, with Bader's analysis of the density", "program": "our DFT code", "known_error": "In our tests on over 100 crystals, our DFT code's and VASP's mean charges of an element differed by 0.01 e in the median, and by about 0.3 e at most, in perchlorates, where our DFT code's match a calculation with all the electrons."}, "notes": ["A Bader charge is not an oxidation state: in a salt it's usually smaller, and in an alloy it also counts how the atoms share the space.", "Our own script averages the atoms' charges, and gives any maximum of the density on a bond between two like atoms of a non-metal or metalloid to those atoms.", "Electrons between the atoms, as in an electride, count as an atom's unless the density has a maximum there.", "The values leave out spin–orbit coupling."], "caution": "The crystal's structure or ground state is in some doubt; see the notes after the results.", "structure": {"cell": {"a": 4.141, "c": 3.674}, "sites": [["Hf", "1a", 0, 0, 0], ["Ni", "1d", "1/3", "2/3", 0.5], ["Sb", "1f", "2/3", "1/3", 0.5]], "relaxed_in": "r²SCAN", "starting_structure": "a guess, made by putting other elements into a known structure and scaling its cell"}, "values": {"mean_charges_e": {"Hf": 1.6, "Ni": -0.76, "Sb": -0.84}, "mean_basin_volumes_Å3": {"Hf": 15.2, "Ni": 15.8, "Sb": 23.6}}, "ground_state": {"method": "r²SCAN", "program": "our DFT code", "energy_above_hull_meV_per_atom": 217, "magnetic_order": "none"}, "notes_on_the_results": {"notes": ["The remaining notes are on the crystal's structure and ground state.", "Another structure of this formula, one from the Materials Project in space group Pnma, lies 108 meV per atom below the crystal."]}, "run_times": {"this_property": ["Our DFT code, r²SCAN single point with Bader charges (3 atoms, 4,608 k-points): 30 s on 4 vCPUs (AMD EPYC)."]}}